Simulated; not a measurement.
{"formula": "RaCu2S2", "space_group": "I4/mmm", "property": "spin–orbit splittings at the band edges", "method": {"name": "r²SCAN with spin–orbit coupling", "program": "dft", "known_error": "In our tests on 11 semiconductors with no atom heavier than tellurium, r²SCAN's split-off energies were typically 5% under the measured ones (in Carrier and Wei, arXiv:cond-mat/0403409), while its gaps are usually too narrow, and its spin splittings have had only one test against measurement (Sakano et al., arXiv:1205.3005)."}, "notes": ["The bands, and so the gap, were made self-consistent with spin–orbit coupling, with no atom moved.", "The crystal has an inversion, which with time reversal keeps every level twofold, so no band's spins are split.", "The remaining notes are on the crystal's structure and ground state.", "Nearly all the compounds of Ra from which the hull is built are copies of like elements' compounds, so a missing competing phase is likelier than usual.", "r²SCAN puts Cu's and Ag's filled d levels too high, so such a compound's gap is typically 0.6 to 1.1 eV too narrow, and can close."], "caution": "The crystal's structure or ground state is in some doubt; see the notes after the results.", "structure": {"cell": {"a": 3.95, "c": 12.789}, "sites": [["Ra", "2a", 0, 0, 0], ["Cu", "4d", 0, 0.5, 0.25], ["S", "4e", 0, 0, 0.3561]], "relaxed_in": "r²SCAN", "starting_structure": "a guess, made by putting other elements into another crystal's structure, with its cell estimated from like compounds, by learned potentials and a fit to DFT's volumes"}, "values": {"r²SCAN_gap_without_the_coupling_eV": 0.97, "r²SCAN_gap_with_the_coupling_eV": 0.96, "valence_top_at": "Γ", "conduction_bottom_at": "Γ", "valence_spin_splitting_meV": 0, "valence_spin_splitting_coefficient_α_eV_Å": 0, "conduction_spin_splitting_meV": 0, "conduction_spin_splitting_coefficient_α_eV_Å": 0}, "ground_state": {"method": "r²SCAN", "program": "dft", "energy_above_hull_meV_per_atom": 36, "magnetic_order": "none"}, "notes_on_the_results": {"notes": ["Without the coupling, the valence edge at Γ has three levels within 78 meV. With it, the second pair of levels there lies 37 meV lower than the first, and the third 96 meV lower. The closest fit to one threefold level has a split-off energy of 44 meV, with the reverse of the coupling's sign in p orbitals. That doesn't count as a value, since unrelated levels can fit so small an energy by chance.", "Without the coupling, the conduction edge isn't a threefold level that lies clear of the other bands, so it gets no split-off energy.", "The remaining notes are on the crystal's structure and ground state.", "Another structure of this formula, one built by analogy with a form of BaCu₂S₂, in space group Pnma, lies 6 meV per atom below the crystal."]}, "run_times": {"this_property": ["r²SCAN+SOC single point with band energies (5 atoms, 147 k-points, with a search for the band edges over many further k-points): 24 s on 16 vCPUs (Intel Xeon)."]}}